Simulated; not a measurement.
{"formula": "Ba6Pd2Zn", "space_group": "P-31m", "property": "plasma frequency and Fermi velocity", "method": {"name": "r²SCAN", "program": "The DFT code and BoltzTraP2 26.3.1", "known_error": "In our tests on 28 metals, its plasma frequencies missed the measured ones by 13% in the median and were mostly too high, most of all in the magnets Fe and FeSn, at 1.7 and 2.6 times the measured."}, "notes": ["BoltzTraP2 interpolated the bands from 162 irreducible k-points. The sums over the Fermi surface are at 300 K, without spin–orbit coupling. The plasma frequency is Drude's, unscreened. All electrons are taken to have one mean free path λ, which isn't calculated. Correlations that make electrons heavier are left out.", "These are the figures of the magnetic order that is given, and can change much with that order."], "caution": "The crystal's structure or ground state is in some doubt; see the notes after the results.", "values": {"plasma_frequency_eV": 1.8, "rms_fermi_velocity_1e5_m_per_s": 3.48, "resistivity_times_mean_free_path_1e-16_ohm_m2": 54.8, "lowest_plasma_frequency_eV": 1.54, "highest_plasma_frequency_eV": 2.23, "resistivity_times_mean_free_path_along_best_axis_1e-16_ohm_m2": 37.5, "resistivity_times_mean_free_path_along_worst_axis_1e-16_ohm_m2": 71.1, "spin_polarisation_of_current_percent": -14}, "structure": {"cell": {"a": 8.032, "c": 7.67}, "sites": [["Ba", "6k", 0.3462, 0, 0.234], ["Pd", "2c", "1/3", "2/3", 0], ["Zn", "1b", 0, 0, 0.5]], "relaxed_in": "r²SCAN", "starting_structure": "a calculated one from the Alexandria database"}, "ground_state": {"method": "r²SCAN", "program": "dft", "energy_above_hull_meV_per_atom": 43, "magnetic_order": "ferromagnetic", "kind_of_order_is_decided_in_this_method": false}, "notes_on_the_results": {"notes": ["The plasma frequency is 1.54 eV in the ab plane and 2.23 along c, with a root mean square of 1.80.", "The resistivity times λ is 71.1 × 10⁻¹⁶ Ω m² in the ab plane and 37.5 along c, with a harmonic mean of 54.8.", "The mean plasma frequency is 1.18 eV for the majority spin and 1.36 eV for the minority spin, which add in squares. In these sums the two spins have 0.24 and 0.25 states per eV and atom, with root-mean-square velocities of 3.24 and 3.70 × 10⁵ m/s. With one relaxation time, the current's spin polarisation is 14%, in favour of the minority spin.", "The remaining notes are on the crystal's structure and ground state.", "The magnetic order is undecided, since a rougher run with opposed spins, which are slight within the atomic spheres, ended near or below parallel spins and wasn't followed up. DFT often gives a metal weak moments that the real one lacks, so this one's may not be real."]}, "run_times": {"this_property": ["r²SCAN single point with band energies, 5 runs (9 atoms, 252 k-points, spin-polarised): from 36 s (bands at 34 k-points) to 71 s (bands at 320 k-points) on 16 vCPUs (AMD EPYC), summing to 4.2 min.", "BoltzTraP2, band interpolation and Boltzmann transport, 3 runs (9 atoms, 12 bands): from 3 s (34 irreducible k-points) to 4 s (162 irreducible k-points) on 4 vCPUs (AMD EPYC), summing to 10 s.", "Together these used 67 vCPU-minutes."]}}